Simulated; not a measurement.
{"formula": "Gd2Ag2SeS3", "space_group": "Cm", "property": "magnetic ground state among collinear orders", "method": {"name": "r²SCAN", "program": "dft", "known_error": "On compounds whose moments are Gd's in our tests, it told rightly whether a magnet has a net moment or is an antiferromagnet in 74 of 88, and gave a net moment to 14 of the 68 antiferromagnets. Its competing phases and elements may have used any of our builds. Put on one zero, their energies agreed within 0.13 meV per atom in nine of ten, but about one magnetic run in fifty ended in another state."}, "notes": ["The moments are spins alone, and a site's is that within a sphere whose radius is about 0.4 of its atom's shortest bond.", "A label such as Gd1 counts that element's sites, in the structure's order.", "The gap in r²SCAN is typically 20 to 30% too narrow, by our tests."], "caution": "Some of these results are doubtful; see the notes after them.", "structure": {"cell": {"a": 9.518, "b": 9.276, "c": 4.189, "beta": 90.95}, "sites": [["Ag", "4b", 0, 0.2504, 0], ["Gd", "2a", 0.2549, 0, 0.2551], ["Gd", "2a", 0.7401, 0, 0.7887], ["Se", "2a", 0.9508, 0, 0.2967], ["S", "2a", 0.5471, 0, 0.2756], ["S", "4b", 0.2483, 0.1999, 0.7597]], "relaxed_in": "r²SCAN", "starting_structure": "a calculated one from the Open Quantum Materials Database"}, "values": {"magnetic_order": "antiferromagnetic", "kind_of_order_is_decided_in_this_method": true, "net_moment_μB_per_formula_unit": 0.0, "site_moments_μB": {"Gd1": [6.96, -6.96], "Gd2": [6.96, -6.96]}, "list_of_orders": [{"order": "the ground state's order (spins opposed in all of the Gd1–Gd1 pairs at 4.19 Å, all of the Gd1–Gd2 pairs at 5.04 Å, none at 5.10 Å and none at 5.15 Å)", "energy_meV_per_magnetic_atom": -1.3}, {"order": "spins opposed in all of the Gd1–Gd1 pairs at 4.19 Å, 2/3 of the Gd1–Gd2 pairs at 5.04 Å, all at 5.10 Å and none at 5.15 Å", "energy_meV_per_magnetic_atom": -1.2}, {"order": "spins opposed in all of the Gd1–Gd1 pairs at 4.19 Å, 1/3 of the Gd1–Gd2 pairs at 5.04 Å, none at 5.10 Å and all at 5.15 Å", "energy_meV_per_magnetic_atom": -1.2}, {"order": "parallel spins", "energy_meV_per_magnetic_atom": 0}]}, "ground_state": {"method": "r²SCAN", "program": "dft", "energy_above_hull_meV_per_atom": 24}, "notes_on_the_results": {"notes": ["By their coarse meshes of k-points, the list's energies can be several meV off.", "Spins are opposed in all of the Gd1–Gd1 pairs at 4.19 Å and in all of the Gd2–Gd2 pairs at 4.19 Å. The spins form (001) layers 1.9 to 2.2 Å apart, two up and two down.", "This is the lowest state found from 12 collinear starts. The list's distances and energies, per Gd, are from rougher runs with fewer k-points, on the structure relaxed from parallel spins. With the full k-points, and relaxed only where that promised a gain, this state lies 1.2 meV per Gd below parallel spins. Relaxing this order promised next to no gain, so its structure is the one to which the parallel start relaxed. The list leaves out further states, from −1.1 up."]}}